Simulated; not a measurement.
{"material": "amorphous Nb₀.₆Hf₀.₄O₁.₄N₀.₆ on GaN", "family": "amorphous insulators on GaN and silicon carbide", "design": {"channel": "GaN", "host": "Nb", "guest": "Hf", "share": 0.4, "nitrogen": 0.3}, "what": "one cell of amorphous Nb₀.₆Hf₀.₄O₁.₄N₀.₆", "formula": "Hf14Nb21N21O49", "method": "Quenched from the melt with the learned potential PET-MAD, which also gave the vibrations, and relaxed with its cell in r²SCAN (our DFT code). The gap with vibrations is from one snapshot, so its difference from the gap at rest is noisy. A gap is at Γ. It passes over one filled level for every 20 anions, and up to as many empty ones that are spread over fewer than ten atoms. The number of empty levels that are passed over is 0 in r²SCAN, 0 in HSE06, and in dielectric-dependent PBE0 0 at rest and 1 in the snapshot. So those four gaps may not all end on the same level. With no empty level passed over in each, and the same filled ones, the gaps would be 2.82, 3.63, 3.89 and 3.52 eV. Our DFT code is version 0.2.0, and VASP is version 6.6.1, in our patched build r10. PET-MAD gives forces in two ways, as the gradient of its energy and by a quicker direct prediction, which needn't agree with it. This cell was quenched with the gradient, and the glasses in the method's own check against measurements with the direct forces. The optical permittivity is from r²SCAN in VASP.", "check_against_measurements": {"summary": "Barriers for holes were compared with 18 photoemission values from three groups, mostly of simple oxides on GaN. A change of insulator within one group's values was 0.63 eV off, against 1.03 eV for predicting no change, but among the metal oxides alone it was hardly better than predicting no change. Barriers for electrons failed the same check (1.6 eV off, no better than no change), and oxynitrides, the interface's own dipole and the other properties are unchecked.", "properties": {"barrier for holes": {"bar": "missed, with an error in a change of 0.63 eV, where 0.5 was allowed and predicting no change gives 1.03", "least_change_taken_as_resolved": "0.65 eV"}}, "failed": {"barrier for electrons": "an error in a change of 1.63 eV, against a bar of 0.50 and 1.60 for predicting no change"}}, "known_limit": "Against 12 measured cases on GaN and SiC, ten of this method's conduction edges were within about 0.8 eV, as often high as low. MgO's was about 3 eV too low, and that of an oxide of Al and Ti 1.5 eV too high. So a change in the barrier for electrons between insulators was no better than predicting none.", "caveats": ["By our own rule, a cell is partly crystallised if its cations' strongest Bragg peak is over half a perfect crystal's. Glassy ones have 0.15 to 0.4 of it, and some lie between.", "The hybrid's gaps of these glasses can miss those of real films by about 2 eV either way. Silica's is 9.9 eV against a measured 8.9 (Afanas'ev and Stesmans, 2000), and MgO's barriers on GaN are 2.3 eV for holes and 0.1 for electrons, against a measured 1.2 and 2.8 (Supardan and colleagues, 2019)."], "quench_ps": 13.8, "partly_crystallised": false, "density_g_cm3": 6.178, "optical_permittivity_zz": 5.337, "gap_ev": {"r2scan": 2.823, "hse06": 3.625, "dielectric_dependent_pbe0": 3.894, "dielectric_dependent_pbe0_with_vibrations": 3.669}, "cations": {"Hf": {"anions_around": 6.214, "median_bond_angstrom": 2.135}, "Nb": {"anions_around": 5.238, "median_bond_angstrom": 1.97}}, "largest_force_left_ev_angstrom": 0.048, "structure_from_learned_potential": {"lattice_angstrom": [[11.461, 0.0, 0.0], [0.0, 11.461, 0.0], [0.0, 0.0, 11.461]], "sites_fractional": [["Hf", 0.3172, 0.7867, 0.1192], ["O", 0.6371, 0.5418, 0.1182], ["O", 0.3605, 0.3318, 0.2778], ["Hf", 0.4713, 0.2324, 0.5411], ["O", 0.4215, 0.6328, 0.1364], ["O", 0.2985, 0.6218, 0.7109], ["N", 0.9382, 0.7973, 0.2642], ["O", 0.9114, 0.9699, 0.7577], ["N", 0.2616, 0.5142, 0.4169], ["O", 0.5418, 0.1918, 0.3818], ["O", 0.3151, 0.3097, 0.5036], ["O", 0.7624, 0.3063, 0.753], ["N", 0.4448, 0.6053, 0.534], ["N", 0.554, 0.9612, 0.2977], ["Nb", 0.2432, 0.8683, 0.8779], ["Hf", 0.3123, 0.4756, 0.5968], ["Nb", 0.5876, 0.6957, 0.1716], ["O", 0.8965, 0.3386, 0.1944], ["Hf", 0.6941, 0.0999, 0.3266], ["Nb", 0.5397, 0.3169, 0.2633], ["N", 0.1728, 0.6876, 0.1988], ["Hf", 0.8275, 0.2276, 0.5927], ["Nb", 0.8034, 0.9565, 0.6145], ["O", 0.3662, 0.0772, 0.458], ["O", 0.0971, 0.9352, 0.8351], ["O", 0.3258, 0.2016, 0.9517], ["O", 0.0256, 0.2917, 0.9364], ["Nb", 0.5846, 0.5792, 0.4533], ["N", 0.713, 0.0921, 0.6937], ["N", 0.2796, 0.3923, 0.7794], ["N", 0.9943, 0.8712, 0.0489], ["O", 0.7241, 0.5358, 0.8103], ["Nb", 0.9013, 0.2603, 0.0283], ["Hf", 0.8681, 0.7142, 0.421], ["N", 0.3059, 0.8953, 0.2581], ["Nb", 0.1444, 0.5912, 0.3368], ["O", 0.9771, 0.2333, 0.7], ["N", 0.2952, 0.4472, 0.0369], ["N", 0.7688, 0.005, 0.1916], ["Nb", 0.2134, 0.3448, 0.3669], ["Hf", 0.6497, 0.9376, 0.0668], ["O", 0.7749, 0.9093, 0.9479], ["Hf", 0.0939, 0.3494, 0.7724], ["Nb", 0.9745, 0.4957, 0.5817], ["Nb", 0.9277, 0.9614, 0.1921], ["Nb", 0.3915, 0.0208, 0.2962], ["O", 0.5049, 0.8271, 0.0889], ["Nb", 0.7386, 0.6667, 0.7025], ["N", 0.449, 0.8613, 0.5333], ["N", 0.1264, 0.4442, 0.6072], ["Nb", 0.3575, 0.2474, 0.8032], ["Nb", 0.0162, 0.7259, 0.1347], ["Hf", 0.0557, 0.0712, 0.7024], ["Nb", 0.6641, 0.1541, 0.8372], ["O", 0.6457, 0.2879, 0.5745], ["O", 0.6936, 0.9822, 0.4757], ["O", 0.59, 0.0481, 0.9405], ["O", 0.6642, 0.5306, 0.6013], ["O", 0.7976, 0.5841, 0.3186], ["N", 0.8815, 0.7083, 0.8346], ["O", 0.8885, 0.3795, 0.5152], ["O", 0.1794, 0.0022, 0.6004], ["O", 0.0227, 0.6241, 0.4516], ["N", 0.3446, 0.8694, 0.7379], ["O", 0.0861, 0.5104, 0.8815], ["N", 0.4115, 0.1281, 0.6792], ["N", 0.5436, 0.2833, 0.8212], ["O", 0.9231, 0.0751, 0.5725], ["Nb", 0.3414, 0.9925, 0.6092], ["N", 0.5557, 0.7111, 0.3323], ["O", 0.4903, 0.3378, 0.0987], ["O", 0.8282, 0.188, 0.3994], ["O", 0.6735, 0.2378, 0.2117], ["O", 0.7971, 0.1699, 0.9428], ["O", 0.0907, 0.2548, 0.4285], ["O", 0.001, 0.0369, 0.3145], ["O", 0.8194, 0.4106, 0.9971], ["O", 0.3907, 0.1292, 0.1743], ["O", 0.162, 0.2521, 0.2174], ["O", 0.09, 0.4498, 0.2881], ["O", 0.868, 0.6392, 0.5981], ["O", 0.5644, 0.7033, 0.7275], ["O", 0.716, 0.7801, 0.1301], ["Hf", 0.9046, 0.539, 0.8991], ["Nb", 0.6313, 0.3937, 0.7179], ["O", 0.4663, 0.3868, 0.6369], ["N", 0.5781, 0.4459, 0.3505], ["O", 0.7369, 0.8348, 0.7039], ["N", 0.2361, 0.7215, 0.9497], ["Hf", 0.9832, 0.2112, 0.2985], ["O", 0.1834, 0.1853, 0.7644], ["Nb", 0.4503, 0.4946, 0.0433], ["Hf", 0.8103, 0.4949, 0.1684], ["Nb", 0.4251, 0.7301, 0.6581], ["Hf", 0.2568, 0.5509, 0.8827], ["N", 0.9232, 0.5983, 0.0784], ["O", 0.9359, 0.4589, 0.7391], ["O", 0.302, 0.9333, 0.0107], ["O", 0.6927, 0.7286, 0.4949], ["Hf", 0.3041, 0.271, 0.1128], ["O", 0.962, 0.1358, 0.1247], ["O", 0.8886, 0.8604, 0.5109], ["Nb", 0.5781, 0.8569, 0.4277], ["Nb", 0.9154, 0.8609, 0.888], ["O", 0.447, 0.5515, 0.8953]]}, "structure_after_r2scan": {"lattice_angstrom": [[11.345, -0.06, 0.407], [-0.06, 11.516, 0.075], [0.407, 0.075, 11.387]], "sites_fractional": [["Hf", 0.3236, 0.7906, 0.1151], ["O", 0.6408, 0.5376, 0.1247], ["O", 0.3682, 0.3223, 0.2786], ["Hf", 0.4715, 0.2373, 0.5365], ["O", 0.4256, 0.6323, 0.1204], ["O", 0.2933, 0.6205, 0.7136], ["N", 0.9387, 0.797, 0.2609], ["O", 0.9102, 0.9578, 0.7477], ["N", 0.2736, 0.5159, 0.4104], ["O", 0.5464, 0.1943, 0.3736], ["O", 0.313, 0.3124, 0.5082], ["O", 0.7535, 0.3103, 0.7533], ["N", 0.4499, 0.6104, 0.5345], ["N", 0.5636, 0.9625, 0.2847], ["Nb", 0.2318, 0.8684, 0.883], ["Hf", 0.3137, 0.4797, 0.593], ["Nb", 0.5872, 0.6913, 0.1679], ["O", 0.9071, 0.3404, 0.2007], ["Hf", 0.7027, 0.1048, 0.3294], ["Nb", 0.5499, 0.3198, 0.2541], ["N", 0.1764, 0.6873, 0.1978], ["Hf", 0.8261, 0.2277, 0.5938], ["Nb", 0.7986, 0.9545, 0.6142], ["O", 0.3684, 0.0766, 0.452], ["O", 0.0907, 0.9414, 0.8326], ["O", 0.3068, 0.1943, 0.951], ["O", 0.0149, 0.2973, 0.9348], ["Nb", 0.5957, 0.5794, 0.4487], ["N", 0.7116, 0.0904, 0.7006], ["N", 0.2712, 0.392, 0.7775], ["N", 0.0062, 0.8682, 0.042], ["O", 0.711, 0.535, 0.8224], ["Nb", 0.8909, 0.2608, 0.0363], ["Hf", 0.8712, 0.7186, 0.422], ["N", 0.3113, 0.8918, 0.2606], ["Nb", 0.1529, 0.5888, 0.3366], ["O", 0.9717, 0.2328, 0.699], ["N", 0.2995, 0.4431, 0.0394], ["N", 0.7795, 0.0066, 0.196], ["Nb", 0.2186, 0.3448, 0.3718], ["Hf", 0.6498, 0.9427, 0.0828], ["O", 0.7816, 0.9215, 0.956], ["Hf", 0.0854, 0.3515, 0.7682], ["Nb", 0.9699, 0.5003, 0.586], ["Nb", 0.9379, 0.9629, 0.1864], ["Nb", 0.3968, 0.0185, 0.2917], ["O", 0.5085, 0.8272, 0.0884], ["Nb", 0.7286, 0.6622, 0.7148], ["N", 0.4476, 0.861, 0.5296], ["N", 0.1232, 0.4503, 0.6025], ["Nb", 0.3394, 0.2433, 0.7989], ["Nb", 0.0221, 0.7242, 0.1317], ["Hf", 0.0488, 0.0709, 0.6956], ["Nb", 0.6585, 0.1565, 0.8451], ["O", 0.644, 0.2843, 0.5764], ["O", 0.6914, 0.9834, 0.4741], ["O", 0.5888, 0.0503, 0.9564], ["O", 0.6609, 0.5364, 0.6056], ["O", 0.7876, 0.5819, 0.3357], ["N", 0.8752, 0.7079, 0.8446], ["O", 0.8883, 0.384, 0.5203], ["O", 0.1783, 0.0013, 0.5944], ["O", 0.0238, 0.6263, 0.4507], ["N", 0.335, 0.8694, 0.7377], ["O", 0.0818, 0.5127, 0.8822], ["N", 0.4076, 0.1283, 0.6733], ["N", 0.5302, 0.2781, 0.8226], ["O", 0.9212, 0.0757, 0.5696], ["Nb", 0.3399, 0.9915, 0.607], ["N", 0.5507, 0.7078, 0.3302], ["O", 0.4993, 0.3375, 0.0898], ["O", 0.8324, 0.1907, 0.4002], ["O", 0.6905, 0.2437, 0.2025], ["O", 0.79, 0.1781, 0.9457], ["O", 0.093, 0.2497, 0.4319], ["O", 0.0133, 0.0352, 0.3053], ["O", 0.8133, 0.4134, 0.0132], ["O", 0.4008, 0.1236, 0.1653], ["O", 0.1696, 0.2505, 0.2182], ["O", 0.098, 0.4462, 0.2939], ["O", 0.8623, 0.6434, 0.6039], ["O", 0.5548, 0.7041, 0.7331], ["O", 0.7177, 0.7814, 0.1298], ["Hf", 0.9011, 0.5418, 0.909], ["Nb", 0.6193, 0.3913, 0.7215], ["O", 0.4636, 0.3878, 0.634], ["N", 0.5792, 0.4409, 0.3548], ["O", 0.7323, 0.8306, 0.7071], ["N", 0.2325, 0.7187, 0.9508], ["Hf", 0.9964, 0.2098, 0.2943], ["O", 0.1761, 0.1863, 0.7591], ["Nb", 0.4561, 0.4917, 0.031], ["Hf", 0.8118, 0.4894, 0.1845], ["Nb", 0.4209, 0.7297, 0.6589], ["Hf", 0.2536, 0.5461, 0.8867], ["N", 0.9275, 0.5939, 0.0894], ["O", 0.9294, 0.4607, 0.7472], ["O", 0.3015, 0.9324, 0.0069], ["O", 0.6923, 0.7391, 0.4836], ["Hf", 0.3149, 0.2652, 0.1097], ["O", 0.9678, 0.1395, 0.1203], ["O", 0.8919, 0.8632, 0.5075], ["Nb", 0.5803, 0.8564, 0.4186], ["Nb", 0.9165, 0.8604, 0.8882], ["O", 0.4525, 0.5383, 0.8783]]}, "run_times": ["r²SCAN and HSE06 on the channel's crystal in our DFT code (4 atoms): 11 s on 16 vCPUs (Intel Xeon).", "melt and quench of the insulator on the channel with PET-MAD, 10 runs (281 atoms): 841 to 1,928 s each on 16 vCPUs (AMD EPYC, Intel Xeon).", "r²SCAN relaxation of the stack in our DFT code, 10 runs (371 atoms): 485 to 1,238 s each on 16 vCPUs (AMD EPYC, Intel Xeon).", "melt, quench and vibrations of the glass with PET-MAD, on its energy's gradient, 6 runs (105 atoms): 4,438 to 4,588 s each on 4 vCPUs (AMD EPYC).", "r²SCAN relaxation of the glass in our DFT code, 6 runs (105 atoms): 163 to 888 s each on 16 vCPUs (AMD EPYC, Intel Xeon).", "levels of the glass in our DFT code, once with HSE06 and twice with dielectric-dependent PBE0, 6 runs (105 atoms): 333 to 577 s each on 16 vCPUs (AMD EPYC, Intel Xeon)."]}